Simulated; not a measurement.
{"formula": "VN", "space_group": "Fm-3m", "property": "the elastic constants, and the bulk, shear and Young's moduli", "method": {"name": "small strains, starting from the crystal as relaxed in rev-vdW-DF2", "program": "VASP 6.6.1", "run_in": "rev-vdW-DF2", "as_run": ["VASP strained the relaxed crystal, in rev-vdW-DF2."], "in_general": "The cell is strained slightly along each independent direction, its atoms are relaxed, and the elastic constants are read from the stresses, in the ground state's own method and magnetic order. The moduli are Hill's means for a dense polycrystal at 0 K. They say how a perfect crystal gives at first, and nothing of when it yields or breaks. Our DFT code, VASP or ABINIT gives the forces and stresses, and our own scripts fit the constants to them. Outside our DFT code they also relax the atoms, and they correct VASP's stress for its cutoff."}, "notes": ["VASP strained the relaxed crystal, in rev-vdW-DF2."], "structure": {"cell": {"a": 4.099}, "sites": [["V", "4a", 0, 0, 0], ["N", "4b", 0.5, 0.5, 0.5]], "relaxed_in": "rev-vdW-DF2", "starting_structure": "a measured one from the Crystallography Open Database"}, "values": {"bulk_modulus_in_GPa": 329, "shear_modulus_in_GPa": 163, "Young's_modulus_in_GPa": 420}, "notes_on_the_results": {"notes": ["Elastic constants in GPa (atoms relaxed under strains of about 2%): C₁₁ = 647, C₁₂ = 171, C₄₄ = 126.", "A polycrystal, by Hill's mean: bulk modulus 329 GPa, shear modulus 163 GPa, Young's modulus 420 GPa, Poisson's ratio 0.29."]}, "run_times": {"this_calculation": ["The learned potential PET-OMat, finite-difference Hessian to precondition DFT's relaxation, 2 runs (2 atoms): 1 s each on 4 vCPUs (AMD EPYC).", "VASP, rev-vdW-DF2 relaxation in a fixed cell for the elastic constants, 2 runs (2 atoms, 28×28×28 k-mesh, 1 step): 1.7 to 2.1 min each on 16 vCPUs.", "Together these used 60 vCPU-minutes."]}}